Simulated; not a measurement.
{"formula": "Eu2Hf2O7", "space_group": "Fd-3m", "property": "refractive index and optical absorption", "method": {"name": "r²SCAN by independent particles, moved to HSE06's gap, without excitons, local fields, phonons or spin–orbit coupling", "program": "dft", "known_error": "We have no test on magnets, and in our tests on 54 other crystals with direct gaps over 1.2 eV, it missed the refractive index measured below the gap by 3% on average."}, "notes": ["Spin–orbit coupling, which is left out, splits a partly filled f shell, and may change the gap and this spectrum markedly.", "The onsets share the error of HSE06's gap. We have no test on trivalent europium, whose empty 4f level may set the gap, and in our tests on three chalcogenides of divalent europium, whose gaps start from 4f levels, HSE06 was 1 to 1.5 eV narrower than the measured gap.", "The remaining notes are on the crystal's structure and ground state.", "r²SCAN puts Eu's filled 4f levels too high, which narrows the gap of a compound of divalent Eu or closes it, and its volume can be 5% too small. It also binds trivalent Eu too weakly, by about 0.6 eV for each Eu atom beyond its usual error, in our test against measurement.", "Beside the open 4f shell of trivalent Ce, Eu or Yb, the gap in r²SCAN usually opens at the 4f levels, and was 4 to 8 times too narrow in our tests on five oxides.", "r²SCAN can choose the wrong magnetic order, or give one to a crystal that really has none."], "caution": "Some of these results are doubtful; see the notes after them.", "values": {"refractive_index_at_long_wavelengths": 2.01, "electronic_permittivity": 4.06, "refractive_index_at_589_nm": 2.07, "abbe_number": 19, "onset_of_direct_absorption_at_1_per_μm_eV": 3.19, "onset_above_band_gap_eV": 0.23, "onset_of_direct_absorption_at_10_per_μm_eV": 3.26, "direct_absorption_at_589_nm_per_μm": 0, "efficiency_of_an_ideal_solar_cell_0.5_μm_thick_by_direct_absorption_percent": 3.3}, "structure": {"origin_choice": 2, "cell": {"a": 10.567}, "sites": [["Eu", "16c", 0, 0, 0], ["Hf", "16d", 0.5, 0.5, 0.5], ["O", "8a", 0.125, 0.125, 0.125], ["O", "48f", 0.4151, 0.125, 0.125]], "relaxed_in": "r²SCAN", "starting_structure": "a calculated one from the Materials Project"}, "ground_state": {"method": "r²SCAN", "program": "dft", "energy_above_hull_meV_per_atom": 0, "magnetic_order": "ferromagnetic"}, "notes_on_the_results": {"notes": ["Every transition is moved up by 2.57 eV, which makes the least direct gap 2.96 eV, as in HSE06. That is also its band gap.", "The transition across r²SCAN's least direct gap, at Γ, is forbidden or nearly so: its Kane energy 2|p|²/m is under 0.01 eV. No transition at that point up to 3.0 eV higher has a mean Kane energy of 1 eV.", "Up to 10 eV, the mean ε₂, smoothed by 0.1 eV, has peaks of 1.2 at 3.3 eV, 1.4 at 3.8 eV, 1.8 at 4.4 eV and 1.1 at 6.3 eV.", "Sunlight (AM1.5G) offers 2.1 mA/cm² above the band gap of 2.96 eV, of which a film 500 nm thick on a mirror, with no reflection at its front, absorbs 1.4. With only the radiative loss of a perfect absorber with that gap, a film's efficiency would be 3.3%. That is as uncertain as the absorption near the edge.", "The shift exceeds the gap that it corrects, so the strength of the absorption near the edge is uncertain. Where that absorption is strong, the index is uncertain too, even at long wavelengths. In a magnet one shift for all transitions is crude, and those within an ion's own shell, which colour many such crystals, are missing. r²SCAN misplaces the f levels of Eu, so the transitions from or to them are unreliable.", "The remaining notes are on the crystal's structure and ground state.", "Its Eu has a moment of about 6 μB, which marks it as trivalent, or nearly so. The real trivalent ion has no moment in its ground state, since its orbital moment, which is left out here, cancels its spin. r²SCAN also puts its one empty majority-spin 4f level at or just above the Fermi level, which closes any real gap or makes it far too narrow."]}, "run_times": {"this_property": ["HSE06 single point with band energies (22 atoms, 3×3×3 k-mesh, bands at 3 k-points, spin-polarised): 87 s on 16 vCPUs (AMD EPYC).", "r²SCAN single point with independent-particle optics (22 atoms, 128 k-points, 273 bands, k·p interpolation between the k-points, spin-polarised): 2.4 min on 4 vCPUs (AMD EPYC).", "r²SCAN single point with independent-particle optics (22 atoms, 128 k-points, 1 k-point for the optics, 94 empty bands, spin-polarised): 87 s on 4 vCPUs (AMD EPYC).", "Together these used 38 vCPU-minutes."]}}